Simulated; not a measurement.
{"material": "amorphous SiO₂/largely crystalline HfO₂ with an oxide layer of 50% Dy and 50% Y", "family": "dipole layers between amorphous silica and largely crystalline hafnia", "design": {"dopant": "Dy", "codopant": "Y", "share": 50}, "added_cations_1e14_per_cm2": {"Dy": 3.63, "Y": 3.63}, "method": "Learned potentials made this structure. NEP89 quenched the two films, and PET-MAD relaxed them, and then, with every mass set to 25 u, melted the middle of the stack at 5000 K, held it at 3200 K for 4.5 ps, cooled it to 1400 K in 9 ps and then to 100 K, and relaxed it. r²SCAN in our DFT code at 500 eV (PAW, Γ point, dipole correction) then relaxed it for up to 12 steps, towards 0.12 eV/Å. Atoms tagged 0 stayed where the potentials put them, and those tagged 2 moved as one body. The undoped stacks' and crystalline oxides' values were calculated beforehand in our DFT code, with the same PAW files. A threshold shift is the vacuum step of a blank, which is the same stack with a layer of HfO₂, less this stack's. The learned potential is poor for open 4f shells, so it melted Y in place of Dy, and only the DFT relaxation tells the two apart. There Dy is trivalent, with its 4f electrons held in the core, so their levels are left out of the gap.", "check_against_measurements": "This method missed its check: for six elements, differences between mean shifts were 0.32 V off, where 0.25 was allowed and predicting no change gives 0.44. That supports a large change's direction, and not its size. The other quantities are unchecked. Measured with Dy alone, in other stacks: about −0.25 V from a 1 nm cap, of which an unknown share reached the interface (Van Elshocht et al., Journal of Vacuum Science and Technology B 27, 209, 2009). Measured with Y alone, in other stacks: −0.14 V for 0.1 nm of its oxide, and −0.22 V for 0.7 nm (Zheng et al., IEEE Transactions on Electron Devices, 2022).", "limits": "There is no silicon channel, gate metal or fixed charge, and the layer was put at the interface by hand. The potentials have no explicit long-range electrostatics. PET-MAD's energies favour large dipoles more than r²SCAN's do, so it probably exaggerates differences between layers. The slab's free faces can set its gap. The melt's height is fixed by an assumed volume for each oxide, which the added thickness mostly repeats.", "note": "This is one small glass. Its step scatters from glass to glass by 0.6 to 1.2 V, depending on the layer, so only the mean of many is a prediction. A state's shares are as our DFT code divides it among the atoms, and another division would give other shares.", "caution": "Some of these results are doubtful; see the notes after them.", "zero_of_the_shifts": "The blank only adds HfO₂ to HfO₂, which should shift nothing, yet its vacuum step lies 0.26 ± 0.05 V from that of the stack with no layer, for an unknown cause. So the zero of these shifts is unsure by about that much, and those from the blank were mostly more negative than the measured ones.", "threshold_shift_of_all_cells_V": {"mean": -0.301, "standard_error": 0.07, "cells": 128, "mean_from_the_stack_with_no_layer": -0.036}, "r2SCAN": {"vacuum_step_hafnia_less_silica_eV": -1.986, "slab_gap_eV": 3.724, "highest_filled_state_shares": {"O": 0.94, "Si": 0.02, "Hf": 0.03, "Dy": 0.01, "Y": 0.0}, "lowest_empty_state_shares": {"O": 0.39, "Si": 0.0, "Hf": 0.61, "Dy": 0.0, "Y": 0.0}, "threshold_shift_V": 0.756, "largest_force_left_eV_per_angstrom": 0.07, "dopants": {"Dy": {"effective_coordination_number": 4.4, "oxygen_bond_angstrom": 2.22, "share_of_its_oxygens_on_Si": 0.47, "share_of_its_oxygens_on_Hf": 0.42}, "Y": {"effective_coordination_number": 5.14, "oxygen_bond_angstrom": 2.267, "share_of_its_oxygens_on_Si": 0.38, "share_of_its_oxygens_on_Hf": 0.57}}, "Si_O_Si_bridges": 42, "oxygens_on_one_Si": 12, "O_O_bonds": 0}, "structure_from_the_learned_potentials": {"cell_angstrom": [10.5, 10.5, 29.0], "elements": "O Si O O Si Si O O O O O Si O Si O Si O O Si O O O O Si Si O Si O Si O Si O O O Si Si O O Si O O O Si O Si O Si Si Si O O O Si Si O O O Si O O O O O O O Si O O O O O O O O O Hf Hf O O O O O O O O Hf O O O O O O O Hf O O O O O O Hf Hf O O O O Hf O Hf Hf O O O Hf Hf O O O O Hf O O O Hf O Hf O O O Hf Hf Hf O Hf O Hf O Hf Hf Hf Hf O O Hf Dy Dy O O O Y O O O Dy O Y Y O Dy O O O O Y", "tags": "10000011001001100010110110111100101010111001000100110000111000100000101021221112222212211222121221111221111112211112122111212222222222111122111111111111111111111111", "positions_angstrom": [[8.597, 9.248, 9.53], [5.124, 1.172, 6.126], [5.323, 3.706, 8.464], [8.865, 1.651, 5.829], [7.66, 2.62, 6.348], [10.136, 1.412, 6.799], [4.627, 8.474, 12.414], [3.877, 0.294, 10.267], [8.237, 4.099, 6.095], [4.528, 6.225, 8.47], [1.157, 7.047, 12.312], [8.641, 9.618, 7.956], [7.549, 8.554, 5.104], [3.244, 1.645, 16.147], [3.786, 2.607, 11.323], [0.167, 6.698, 8.49], [8.772, 8.165, 7.254], [3.753, 8.69, 8.931], [2.862, 9.964, 9.332], [9.89, 0.076, 7.677], [9.298, 3.453, 10.305], [3.896, 0.457, 17.125], [0.75, 8.021, 7.694], [10.294, 6.634, 11.645], [0.583, 0.194, 11.113], [2.434, 0.303, 7.989], [5.921, 8.017, 11.535], [9.035, 7.644, 11.873], [2.614, 3.677, 10.943], [3.388, 4.675, 9.944], [5.025, 7.752, 8.514], [9.002, 6.321, 5.285], [6.08, 1.762, 10.188], [10.246, 2.674, 7.827], [8.617, 8.981, 11.126], [6.013, 2.256, 8.661], [9.61, 10.134, 11.759], [3.163, 4.462, 7.066], [10.461, 2.666, 9.48], [2.125, 4.132, 12.405], [6.376, 6.616, 12.176], [3.552, 1.296, 5.745], [1.809, 5.321, 6.764], [1.451, 0.804, 12.292], [9.44, 5.14, 6.314], [1.423, 5.681, 8.317], [2.34, 0.419, 6.38], [9.136, 3.713, 11.937], [8.935, 7.883, 5.645], [7.305, 10.165, 7.231], [1.518, 9.666, 10.225], [7.102, 9.265, 11.672], [4.047, 4.688, 8.458], [1.264, 8.144, 6.144], [5.156, 1.198, 7.764], [0.493, 4.634, 6.044], [5.932, 7.91, 9.871], [4.736, 1.346, 11.093], [10.402, 1.152, 10.001], [9.471, 5.82, 7.791], [0.996, 1.225, 5.974], [10.416, 8.448, 5.241], [9.679, 5.215, 12.175], [2.024, 6.709, 5.898], [6.22, 2.295, 5.636], [6.49, 9.203, 6.183], [7.465, 2.416, 7.952], [5.609, 8.139, 7.038], [10.382, 6.818, 10.027], [2.268, 9.375, 5.857], [1.422, 3.158, 9.962], [5.518, 10.246, 5.448], [4.419, 5.176, 23.846], [3.374, 5.186, 19.307], [6.903, 10.424, 22.078], [8.378, 3.425, 23.465], [10.285, 8.913, 18.573], [1.013, 8.691, 20.259], [1.085, 1.692, 20.293], [1.654, 3.422, 22.08], [4.421, 8.674, 23.843], [6.9, 3.426, 22.083], [9.626, 3.433, 21.878], [4.422, 1.674, 23.843], [9.005, 0.1, 18.528], [5.788, 5.176, 22.373], [4.379, 10.427, 21.886], [8.98, 3.069, 18.693], [9.105, 1.779, 16.164], [1.654, 6.921, 22.082], [1.979, 1.67, 23.893], [9.673, 1.677, 23.832], [7.173, 0.12, 14.275], [0.54, 5.172, 22.365], [6.353, 3.629, 18.263], [7.233, 8.676, 23.894], [1.978, 5.169, 23.895], [6.161, 5.155, 20.357], [6.177, 10.271, 18.377], [1.283, 10.352, 18.326], [2.344, 3.517, 19.913], [0.543, 8.671, 22.362], [4.375, 6.927, 21.887], [6.549, 1.702, 16.65], [0.785, 6.896, 18.277], [1.198, 3.577, 18.299], [7.952, 3.323, 16.736], [5.942, 7.009, 18.099], [10.241, 5.016, 18.465], [0.544, 1.671, 22.362], [7.234, 1.674, 23.893], [5.425, 0.887, 12.45], [6.612, 1.679, 20.123], [7.501, 10.197, 19.879], [5.275, 1.736, 18.195], [1.979, 8.673, 23.893], [6.193, 8.673, 20.341], [6.902, 6.924, 22.083], [1.656, 10.422, 22.077], [1.675, 7.775, 16.178], [2.896, 8.595, 14.845], [9.87, 2.572, 12.83], [9.672, 5.177, 23.839], [7.49, 3.643, 19.941], [9.674, 8.673, 23.834], [8.379, 6.923, 23.466], [4.374, 3.43, 21.888], [9.626, 6.926, 21.877], [7.232, 5.174, 23.896], [3.124, 3.421, 23.472], [8.38, 10.423, 23.463], [5.791, 1.674, 22.371], [9.629, 10.425, 21.877], [3.126, 10.421, 23.469], [9.41, 4.748, 16.743], [7.059, 6.889, 19.76], [3.58, 1.764, 19.547], [2.444, 6.948, 19.517], [3.126, 6.921, 23.472], [5.792, 8.675, 22.371], [4.851, 8.69, 17.727], [8.543, 5.463, 19.523], [8.523, 8.327, 19.45], [2.399, 0.033, 19.948], [7.664, 1.097, 12.568], [2.905, 6.746, 13.488], [3.498, 8.832, 19.463], [1.633, 1.872, 16.042], [1.599, 6.22, 15.164], [4.866, 5.079, 16.712], [0.986, 5.165, 20.299], [3.272, 7.306, 17.465], [4.487, 5.513, 14.598], [7.684, 10.455, 16.293], [3.612, 1.39, 14.589], [4.774, 9.966, 14.157], [0.146, 1.687, 17.751], [6.757, 4.524, 15.638], [6.327, 5.019, 13.54], [4.026, 2.944, 16.885], [5.698, 9.057, 16.008], [10.362, 8.726, 16.605], [7.565, 3.478, 12.402], [1.47, 2.372, 13.679]]}, "structure_after_r2SCAN": {"cell_angstrom": [10.5, 10.5, 29.0], "elements": "O Si O O Si Si O O O O O Si O Si O Si O O Si O O O O Si Si O Si O Si O Si O O O Si Si O O Si O O O Si O Si O Si Si Si O O O Si Si O O O Si O O O O O O O Si O O O O O O O O O Hf Hf O O O O O O O O Hf O O O O O O O Hf O O O O O O Hf Hf O O O O Hf O Hf Hf O O O Hf Hf O O O O Hf O O O Hf O Hf O O O Hf Hf Hf O Hf O Hf O Hf Hf Hf Hf O O Hf Dy Dy O O O Y O O O Dy O Y Y O Dy O O O O Y", "tags": "10000011001001100010110110111100101010111001000100110000111000100000101021221112222212211222121221111221111112211112122111212222222222111122111111111111111111111111", "positions_angstrom": [[8.611, 9.267, 9.535], [5.124, 1.172, 6.126], [5.323, 3.706, 8.464], [8.865, 1.651, 5.829], [7.66, 2.62, 6.348], [10.136, 1.412, 6.799], [4.645, 8.619, 12.318], [3.858, 0.342, 10.248], [8.237, 4.099, 6.095], [4.528, 6.225, 8.47], [1.213, 7.118, 12.18], [8.641, 9.618, 7.956], [7.549, 8.554, 5.104], [3.374, 2.059, 15.914], [3.89, 2.707, 11.25], [0.167, 6.698, 8.49], [8.772, 8.165, 7.254], [3.753, 8.69, 8.931], [2.863, 9.97, 9.321], [9.89, 0.076, 7.677], [9.422, 3.634, 10.204], [4.016, 0.91, 16.955], [0.75, 8.021, 7.694], [10.313, 6.679, 11.626], [0.569, 0.236, 11.088], [2.434, 0.303, 7.989], [5.934, 8.11, 11.474], [9.052, 7.671, 11.904], [2.612, 3.647, 10.863], [3.348, 4.721, 9.919], [5.025, 7.752, 8.514], [9.002, 6.321, 5.285], [6.133, 1.732, 10.162], [10.246, 2.674, 7.827], [8.643, 8.994, 11.13], [6.013, 2.256, 8.661], [9.64, 10.137, 11.755], [3.163, 4.462, 7.066], [10.496, 2.686, 9.447], [2.01, 4.067, 12.277], [6.347, 6.687, 12.08], [3.552, 1.296, 5.745], [1.809, 5.321, 6.764], [1.446, 0.861, 12.25], [9.44, 5.14, 6.314], [1.423, 5.681, 8.317], [2.34, 0.419, 6.38], [9.123, 3.832, 11.816], [8.935, 7.883, 5.645], [7.305, 10.165, 7.231], [1.499, 9.714, 10.196], [7.126, 9.311, 11.644], [4.047, 4.688, 8.458], [1.264, 8.144, 6.144], [5.156, 1.198, 7.764], [0.493, 4.634, 6.044], [5.963, 7.973, 9.823], [4.748, 1.388, 11.039], [10.284, 1.206, 10.041], [9.471, 5.82, 7.791], [0.996, 1.225, 5.974], [10.416, 8.448, 5.241], [9.73, 5.269, 12.194], [2.024, 6.709, 5.898], [6.22, 2.295, 5.636], [6.49, 9.203, 6.183], [7.465, 2.416, 7.952], [5.609, 8.139, 7.038], [10.323, 6.847, 10.007], [2.268, 9.375, 5.857], [1.534, 3.008, 9.825], [5.518, 10.246, 5.448], [4.506, 5.764, 23.451], [3.478, 5.757, 18.885], [6.99, 11.012, 21.683], [8.465, 4.013, 23.07], [10.358, 9.495, 18.254], [1.079, 9.237, 19.908], [1.155, 2.278, 19.89], [1.74, 4.009, 21.684], [4.508, 9.261, 23.448], [6.988, 4.014, 21.688], [9.713, 4.021, 21.483], [4.508, 2.262, 23.448], [9.147, 0.713, 18.286], [5.876, 5.764, 21.978], [4.466, 11.015, 21.491], [9.102, 3.664, 18.314], [9.284, 2.297, 15.842], [1.741, 7.509, 21.687], [2.066, 2.257, 23.498], [9.76, 2.265, 23.436], [7.382, 0.424, 14.051], [0.627, 5.76, 21.97], [6.477, 4.182, 17.891], [7.32, 9.264, 23.499], [2.065, 5.757, 23.5], [6.272, 5.719, 19.98], [6.352, 10.831, 18.046], [1.408, 10.87, 17.978], [2.446, 4.108, 19.515], [0.63, 9.259, 21.967], [4.462, 7.515, 21.492], [6.718, 2.19, 16.332], [0.835, 7.497, 17.92], [1.305, 4.175, 17.904], [8.078, 3.829, 16.354], [6.027, 7.485, 17.797], [10.334, 5.595, 18.022], [0.631, 2.259, 21.966], [7.321, 2.262, 23.498], [5.491, 0.983, 12.368], [6.723, 2.263, 19.762], [7.626, 10.767, 19.555], [5.452, 2.26, 17.864], [2.066, 9.261, 23.498], [6.25, 9.234, 19.936], [6.99, 7.512, 21.688], [1.743, 11.01, 21.681], [1.679, 8.368, 15.936], [2.931, 9.074, 14.575], [9.764, 2.603, 12.665], [9.759, 5.765, 23.444], [7.61, 4.231, 19.557], [9.761, 9.261, 23.439], [8.466, 7.511, 23.071], [4.461, 4.018, 21.493], [9.713, 7.514, 21.482], [7.319, 5.762, 23.501], [3.211, 4.008, 23.077], [8.467, 11.011, 23.068], [5.878, 2.262, 21.976], [9.716, 11.013, 21.482], [3.213, 11.009, 23.074], [9.458, 5.331, 16.343], [7.178, 7.444, 19.411], [3.683, 2.361, 19.223], [2.504, 7.52, 19.184], [3.212, 7.509, 23.077], [5.879, 9.263, 21.976], [4.985, 9.219, 17.559], [8.658, 6.044, 19.132], [8.593, 8.917, 19.094], [2.539, 0.624, 19.572], [7.75, 1.239, 12.251], [2.968, 7.175, 13.353], [3.584, 9.392, 19.259], [1.768, 2.289, 15.853], [1.613, 6.762, 15.045], [4.946, 5.556, 16.466], [1.106, 5.772, 19.91], [3.312, 7.974, 17.22], [4.396, 5.812, 14.401], [7.896, 10.908, 16.022], [3.716, 1.691, 14.39], [4.819, 10.234, 14.027], [0.258, 2.235, 17.502], [6.777, 4.914, 15.266], [6.082, 4.995, 13.244], [4.162, 3.384, 16.578], [5.811, 9.494, 15.832], [10.327, 9.357, 16.288], [7.532, 3.602, 12.156], [1.318, 2.476, 13.591]]}, "notes_on_the_results": {"known_limit": "Where our DFT code holds a lanthanide's 4f shell in the core, it uses pslibrary's PAW files with an added f projector. That projector was set by agreement with VASP, so a repeat in VASP isn't wholly independent. "}, "run_times": ["melt and quench of 2 cells with the learned potential PET-MAD, 64 runs (164 atoms): 2,441 to 5,552 s each on 4 vCPUs (AMD EPYC, Intel Xeon).", "r²SCAN relaxation in our DFT code, 128 runs (164 atoms): 108 to 2,228 s each on 16 vCPUs (AMD EPYC, Intel Xeon).", "HSE06 single point in our DFT code, 4 runs (164 atoms): 458 to 1,429 s each on 16 vCPUs (AMD EPYC, Intel Xeon)."]}